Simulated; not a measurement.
{"formula": "Sc5Mg4Al", "space_group": "P4/mmm", "property": "magnetic moments under pressure", "method": {"name": "r²SCAN, from cells of slightly less and more volume with the shape and atoms relaxed, at 0 K", "program": "dft", "known_error": "In our tests of r²SCAN on three strongly magnetic metals, the net moment's fall with pressure was within 12% of the measured one in two of them, but three times too small in YFe₂, and in 29 crystals whose d ln m/d ln V was 1 or more, another meta-GGA found no magnetic order in half, and typically differed by a factor of two in the rest."}, "caution": "The crystal's structure or ground state is in some doubt; see the notes after the results.", "values": {"log_moment_slope_with_log_volume": 1.14, "hydrostatic_bulk_modulus_GPa": 56.0}, "structure": {"cell": {"a": 3.522, "c": 18.05}, "sites": [["Sc", "1a", 0, 0, 0], ["Sc", "2g", 0, 0, 0.2059], ["Sc", "2g", 0, 0, 0.4099], ["Mg", "2h", 0.5, 0.5, 0.103], ["Mg", "2h", 0.5, 0.5, 0.3075], ["Al", "1d", 0.5, 0.5, 0.5]], "relaxed_in": "r²SCAN", "starting_structure": "a calculated one from the Alexandria database"}, "ground_state": {"method": "r²SCAN", "program": "dft", "energy_above_hull_meV_per_atom": 12, "magnetic_order": "ferrimagnetic", "kind_of_order_is_decided_in_this_method": false}, "notes_on_the_results": {"notes": ["With 2% less and more volume (steps of 0.02 in ln V), and the shape and atoms relaxed, in the same magnetic order, the pressure changes by +1.16 and −1.08 GPa, which is a bulk modulus of 56.0 GPa. Each 1% of volume changes a by 0.31% and c by 0.38%.", "The integral of the spin density's size, which is 0.13 μB per atom, changes by −2.22% when squeezed and by +2.36% when stretched, so d ln m/d ln V is 1.14. The net moment changes by −0.002 and +0.002 μB per formula unit.", "The remaining notes are on the crystal's structure and ground state.", "The magnetic order is undecided, since the lowest states are too close to rank with confidence. DFT often gives a metal weak moments that the real one lacks, so this one's may not be real."]}, "run_times": {"this_property": ["r²SCAN relaxation in a fixed cell, 7 runs (10 atoms, 392 k-points, spin-polarised): from 11 s (1 step) to 41 s (3 steps) on 16 vCPUs, summing to 2.5 min."]}}